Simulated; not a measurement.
{"formula": "ScInSe2", "space_group": "R3m", "property": "point defect", "of": {"defect": "In on Sc's site"}, "method": {"name": "r²SCAN+rVV10 supercell at one k-point, searched from several starting structures in PBEsol, corrected for its size, and set against HSE06's band edges", "program": "VASP 6.6.1, with our DFT code for the band edges and the permittivity, and pydefect 0.10.1 for the correction", "known_error": "This sort of defect wasn't checked systematically, but donors' levels deeper than 0.1 eV were 0.4 eV from measured ones on average, and anion vacancies' 0.6 eV; formation energies were 0.5 eV off for Schottky and Frenkel pairs, nearly all in halides, and a like calculation of neutral oxygen vacancies was 0.8 eV off; those tests had no host whose gap r²SCAN closes."}, "notes": ["An electron that might trap itself beside it wasn't sought. Only the nearest neighbours are listed, so longer bonds may be left out."], "caution": "Some of these results are doubtful; see the notes after them.", "values": {"host_band_gap_eV": 0.4, "stable_charges": [0], "further_charges_may_be_stable": true, "transition_levels": [], "formation_energy_with_fermi_level_at_valence_band_top_eV": {"0": 0.48}, "formation_energy_with_fermi_level_in_mid_gap_eV": 0.48, "growth_for_these_energies": {"favours_the_defect": "most", "chemical_potentials_from_elements_at_0_K_eV": {"In": 0.0, "Sc": -2.98}, "in_equilibrium_with": ["the phases into which the crystal would decompose, in its place", "elemental In", "solid InSe from the Materials Project", "solid Sc₂Se₃ from the Materials Project"]}}, "structure": {"cell": {"a": 3.869, "c": 23.192}, "sites": [["Sc", "3a", 0, 0, 0], ["In", "3a", 0, 0, 0.168], ["Se", "3a", 0, 0, 0.3999], ["Se", "3a", 0, 0, 0.6007]], "relaxed_in": "r²SCAN+rVV10", "starting_structure": "a calculated one from the Alexandria database"}, "ground_state": {"method": "r²SCAN+rVV10", "program": "our DFT code", "energy_above_hull_meV_per_atom": 46, "magnetic_order": "none"}, "notes_on_the_results": {"notes": ["Charges from +2 to −2 were calculated, in a supercell of 48 atoms whose images lie 11.2 Å apart. There, at one mean-value k-point, away from Γ, VASP relaxed 16 defect structures with PBEsol, and then, with r²SCAN+rVV10, the best at each charge that the defect held. A relaxation stops, often at its first step in the second functional, once it is predicted to gain under 4 meV more in the first or 8 meV in the second, and that gain is counted. One that runs out of steps may have up to 50 meV left. The size correction (after Kumagai and Oba) uses a static permittivity of 31 to 83 by axis. That permittivity may not be converged.", "Aligned by the mean electrostatic potential, HSE06's valence-band top lies 0.08 eV below r²SCAN+rVV10's, and its conduction-band bottom 0.24 eV above r²SCAN+rVV10's, whose gap is 0.08 eV with the supercell's settings. Unless it is said below, a deep level stays put while those edges move, so its depth changes by that edge's shift.", "At a charge of 0, it has 6 Se at 2.74 to 2.78 Å, where Sc had 6 Se at 2.71 Å. At a charge of −2, it has 6 Se at 2.73 to 2.80 Å, where Sc had 6 Se at 2.71 Å.", "These energies put the crystal 46 meV per atom above its competing phases of other formulas, so it is taken as level with them, which narrows the chemical potentials' range or fixes them.", "These further numbers aren't settled. By r²SCAN+rVV10's own states, at 0, −1 and −2, (−1/−2) lies 0.11 eV inside the valence band. A carrier in a wide orbital is counted from its band edge there, and moves with it from r²SCAN to HSE06. The energy of so spread an electron depends on the cell. At its one k-point, the perfect crystal's lowest empty level lies 0.25 eV above the conduction-band bottom.", "At a charge of −2, but for the move of the conduction-band bottom to HSE06's, electrons are bound hardly more deeply than in the perfect crystal, if at all, and may lie on the host. So that charge isn't counted. Whether a charge more negative than 0 is stable isn't known, since that turns on an energy that this method can't give.", "These numbers aren't settled, and are only for information. With the Fermi level at the valence-band top, the formation energy came out at 0.98 eV at a charge of −2. Counted from the valence-band top, the runs put the level (0/−2) at 0.25 eV.", "The remaining notes are on the crystal's structure and ground state.", "Another structure of this formula, one built by analogy with a form of TlScSe₂, in space group R-3m, lies 10 meV per atom below the crystal.", "In r²SCAN+rVV10, a gap as narrow as this crystal's is often half the real one, or less."]}, "run_times": {"this_property": ["Our DFT code, r²SCAN single point, 3 runs (4 atoms): from 7 s (100 k-points) to 36 s (2,646 k-points) on 4 vCPUs (AMD EPYC), summing to 52 s.", "Our DFT code, r²SCAN single point with band energies, 3 runs (4 atoms, 256 k-points): from 11 s (bands at 19 k-points) to 20 s (bands at 151 k-points) on 4 vCPUs (AMD EPYC), summing to 43 s.", "Our DFT code, HSE06 single point with band energies (4 atoms, 196 k-points, bands at 2 k-points): 53 s on 16 vCPUs (AMD EPYC).", "Our DFT code, r²SCAN single point with band energies (4 atoms, 256 k-points, bands at 4 k-points): 7 s on 4 vCPUs (AMD EPYC).", "Our DFT code, r²SCAN DFPT Γ-point phonons, permittivity and Born charges with their ground state (4 atoms, 256 k-points, 500-point k-mesh for the density and further k-points of its own for the field's response): 35 s on 16 vCPUs (AMD EPYC).", "Our DFT code, r²SCAN DFPT Γ-point phonons with their ground state (4 atoms, 1,323 k-points): 27 s on 16 vCPUs (AMD EPYC).", "pydefect, finite-size charge corrections, 15 runs: 2 to 3 s each on 4 vCPUs, summing to 41 s.", "Its runs, timed or not, include those on the perfect crystal, and any on an element, but not those behind its hull of competing phases."]}}